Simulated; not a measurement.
{"series": "Guests put into the same voids of amorphous TaC, in which only the guest changes", "guest": "Pt", "host": "amorphous TaC", "what": "One extra Pt atom, put in turn into each cell's roomiest void and the roomiest that lies 4.5 Å or more from that, and the lowest way that was found out of the place in which it comes to rest. That can be the site of a host atom, which it has pushed away. These are single hops, often uphill or with neighbours moving too, and not a path across the film.", "method": "Plane-wave PAW DFT in our DFT code, in neutral cells at the host's own lattice, with a Gaussian smearing of 0.1 eV and no vibrational terms. r²SCAN relaxed the atoms to about 0.025 eV/Å, and ran climbing-image elastic bands to 0.06, at the one k-point (¼, ¼, ¼) and without the program's default test that a top has only one unstable direction. Its energies are single points with a search for lower electronic states, on a shifted 2×2×2 mesh, with a smooth cutoff centred on 570 eV, and are extrapolated to no smearing. PBEsol and RPBE have the same structures, scaled to the host's volume in that functional, with no relaxation or search of their own, so a very low barrier can come out negative. They start from r²SCAN's state, or for a foreign guest from V to Ni afresh, with a moment on it.", "search": "The learned potential PET-MAD-S 1.6 let the guest fall, up to six times, to any lower state that it found within 2 Å or behind a barrier under 0.3 eV. It then pulled it in up to 16 directions until it rested in a well 2 Å or more away, and relaxed up to six of those paths. r²SCAN ran up to four of the lowest. From r²SCAN's start, another learned potential then made bands to up to 32 points around the guest, and r²SCAN ran up to three of the lowest. Where r²SCAN met a lower start, both searches proposed again from there, for up to six rounds in all. r²SCAN's lowest band from the last start that moves the guest 1.8 Å or more is given, with any that ends in a well preferred. In 2 of the voids a like guest's result pointed to a much lower path or site, so its path, or its whole structure with this guest in its place, was tried too, with more rounds from any lower start. ", "definitions": "The solution energy is the cell's with the guest, less the host's and that of an atom of the guest's element. Where the host relaxed to a lower state once the guest was taken out, that state is the reference (host_settled_by_eV). The barrier is the path's top over its start, and the top over the element is the sum of those two. Any settling of the glass along the path counts in its top and end. An element's reference is its crystal, relaxed in each functional: face-centred cubic Pt. A rate is (kT/h) exp(−barrier/kT), with that prefactor assumed, for a guest that is already at the start. It ignores the hop back, and so is no rate of diffusion. Neighbours lie within 0.45 Å of the sum of the two covalent radii. Charges and volumes are Bader's, and are null where the program warned of unstable basins at or beside the guest, and for Be, whose charges proved erratic. Moments are Hirshfeld's, and in a host that is otherwise no magnet a small one on the cell alone may be an artefact. atoms_near lists those within 3.6 Å of the guest, by their x, y and z from it in Å. band is at the one k-point, and gives each image's distance of the guest from its start in Å, and its energy in eV. Of the other bands, an unfinished one was usually stopped as too high, so its top is no saddle, and one to no well ends under 0.05 eV below its top. band's_warnings are the program's own codes. estimated_change_at_a_relaxed_volume_eV comes from the pressures and the bulk modulus, and isn't included in any value.", "lab_check": "This missed its check. It rests on three loose measurements of Cu's activation energy, with a mark of 25% on average. The last probably includes the energy of solution, and our mean top over the element is 58% under it. We found no value that we could use for amorphous Ta–N, Ta–Si–N, Ti–Si–N, W–N or a carbide. In 32 scored cases in metallic glasses the same barrier was on average 53% off, and too low in all. So these single hops' barriers and rates shouldn't be taken for those of long-range diffusion. No solution energy was checked.", "known_errors": "Sites differ, so in nitrides and carbides a case's mean solution energy has a standard error of about 0.24 eV (34% of its typical size), and its mean barrier one of 0.23 eV (18%). In other hosts those are 0.16 eV (26%) and 0.18 eV (16%). A missed path leaves a barrier too high, and a missed site leaves a solution energy too high and usually its barrier too low. A settling of the glass that no run exposed counts as binding, and leaves a solution energy too low. The later rounds of the search lowered the first round's top by over 0.1 eV in 161 of 791 voids. In 5% of hops the motion across the top is chiefly the host's, so the barrier of the guest's own step may differ. In 15 cases, a search twice as hard from another seed moved 90 solution energies by a mean of 0.24 eV (31% of their mean size): 22 down and 14 up by over 0.1 eV, and at worst by 2.0. It moved 88 barriers by a mean of 0.29 eV (22% of their mean size): 22 down and 24 up by over 0.1 eV, and at worst by 2.5. It moved those 15 cases' mean barriers by a mean of 0.16 eV (12% of their mean size). Going from the one k-point to the mesh moved 1309 barriers of voids and vacancies by a mean of 0.05 eV (5% of their mean size), and a 3×3×3 mesh then moved 16 voids' barriers by a mean of 0.02 eV (1% of their mean size). VASP's r²SCAN, on the same structures, differed from 23 barriers by a mean of 0.005 eV (0.5% of their mean size). The test of a top's order left 13 voids' barriers unchanged, 12 of them in metallic glasses. Three more, in trial cells of nitrides, gave no comparison, as the repeat found a lower start. No larger cell was tried.", "the_host": {"cells": "3 periodic cells with no surface, chosen from four or five for a low energy and no strong Bragg peak, though so small a cell can be partly ordered or demixed. Learned potentials quenched them from the melt (NEP89, under 1 GPa, at about 800 K/ps; PET-MAD-S 1.6 at about 400 K/ps). The learned PET-MAD-S 1.6 annealed each briefly and kept whichever of 440 or more local disturbances, swaps of unlike atoms among them, lowered it, and r²SCAN relaxed it to about zero stress. Such a glass can still settle further, and a deposited film can be more porous, less pure or crystalline.", "atoms_in_a_cell": {"C": 56, "Ta": 56}, "in_r²SCAN_without_spin": {"density_g_cm3": 13.17, "one_cell's_rough_bulk_modulus_GPa": 240, "states_at_the_Fermi_level_per_eV_and_atom": 0.29, "mean_Bader_charges_e": {"C": -1.66, "Ta": 1.66}}}, "over_the_voids": {"solution_energy_eV": {"count": 6, "mean": {"r²SCAN": -0.54, "PBEsol": -0.9, "RPBE": -0.5}, "r²SCAN's_range": [-1.21, 0.26], "r²SCAN's_standard_error": 0.21, "methods'_agreement_beyond_0.05_eV": {"on_each_member's_sign": {"agree": 5, "disagree": 1}, "on_each_pair's_order": {"agree": 14, "disagree": 0, "too_close_to_tell": 1}}}, "barrier_eV": {"count": 6, "mean": {"r²SCAN": 1.51, "PBEsol": 1.62, "RPBE": 1.43}, "r²SCAN's_range": [1.17, 2.5], "r²SCAN's_standard_error": 0.21, "methods'_agreement_beyond_0.05_eV": {"on_each_member's_sign": {"agree": 6, "disagree": 0}, "on_each_pair's_order": {"agree": 10, "disagree": 0, "too_close_to_tell": 5}}}, "top_over_the_element_eV": {"count": 6, "mean": {"r²SCAN": 0.97, "PBEsol": 0.72, "RPBE": 0.94}, "r²SCAN's_range": [0.13, 2.26], "r²SCAN's_standard_error": 0.32, "methods'_agreement_beyond_0.05_eV": {"on_each_member's_sign": {"agree": 6, "disagree": 0}, "on_each_pair's_order": {"agree": 14, "disagree": 0, "too_close_to_tell": 1}}}}, "voids": [{"cell": 1, "doubts": ["Some of these results are doubtful; see the notes after them."], "solution_energy_eV": {"r²SCAN": -1.21, "PBEsol": -1.45, "RPBE": -1.09}, "barrier_eV": {"r²SCAN": 1.34, "RPBE": 1.32}, "top_over_the_element_eV": {"r²SCAN": 0.13, "PBEsol": 0.08, "RPBE": 0.24}, "end_over_start_eV": {"r²SCAN": 0.61, "PBEsol": 1.1, "RPBE": 0.75}, "log10_of_the_hop's_rate_per_s": {"100 °C": {"r²SCAN": -5.2, "PBEsol": -7.8, "RPBE": -5.0, "spread": 2.8}, "400 °C": {"r²SCAN": 3.1, "PBEsol": 1.7, "RPBE": 3.2, "spread": 1.5}}, "host_settled_by_eV": {"r²SCAN": 0.78}, "in_r²SCAN": {"start's_distance_from_the_void_Å": 0.4, "at_the_start": {"neighbours": {"C": {"count": 2, "shortest_Å": 2.24, "mean_Å": 2.32}, "Ta": {"count": 8, "shortest_Å": 2.62, "mean_Å": 2.94}}, "charge_e": -1.01, "volume_Å³": 21.3, "moment_μB": 0.0}, "host_atoms_displaced_over_1_Å_at_the_start": {"C": 2}, "rise_in_the_cell's_pressure_on_insertion_GPa": 0.5, "estimated_change_at_a_relaxed_volume_eV": {"solution_energy": -0.02, "barrier": -0.06}, "at_the_top": {"neighbours": {"C": {"count": 2, "shortest_Å": 2.4, "mean_Å": 2.41}, "Ta": {"count": 7, "shortest_Å": 2.47, "mean_Å": 2.89}}, "charge_e": -0.98, "volume_Å³": 21.8, "moment_μB": 0.0}, "moving_most_across_the_top": "the guest", "at_the_end": {"neighbours": {"C": {"count": 1, "shortest_Å": 2.27, "mean_Å": 2.27}, "Ta": {"count": 7, "shortest_Å": 2.48, "mean_Å": 2.86}}, "charge_e": -1.1, "volume_Å³": 22.0, "moment_μB": 0.0}, "jump_Å": 3.78, "neighbours_left_behind": 9, "other_atoms_that_moved_over_1_Å": ["Ta 1.3"], "band": [[0.0, 0.0], [0.1, 0.17], [1.2, 0.45], [1.2, 0.42], [1.4, 0.49], [1.9, 1.25], [2.6], [3.4, 1.12], [3.8, 0.98]], "other_bands'_tops_eV": ["1.53", "2.06 (unfinished)", "2.72 (unfinished)", "6.44 (unfinished)"], "moved_with_spin": false, "rise_in_the_cell's_pressure_from_start_to_top_GPa": 0.93}, "notes_on_the_results": {"doubts": ["The host settled by 0.8 eV around this guest, so its cell is no longer quite the one that other guests met."]}}, {"cell": 1, "doubts": ["Some of these results are doubtful; see the notes after them."], "solution_energy_eV": {"r²SCAN": -0.78, "PBEsol": -1.14, "RPBE": -0.74}, "barrier_eV": {"r²SCAN": 1.57, "PBEsol": 1.51}, "top_over_the_element_eV": {"r²SCAN": 0.78, "PBEsol": 0.37, "RPBE": 0.79}, "end_over_start_eV": {"r²SCAN": 1.15, "PBEsol": 0.75}, "log10_of_the_hop's_rate_per_s": {"100 °C": {"r²SCAN": -8.3, "PBEsol": -7.6, "RPBE": -7.8, "spread": 0.7}, "400 °C": {"r²SCAN": 1.4, "PBEsol": 1.8, "RPBE": 1.7, "spread": 0.4}}, "host_settled_by_eV": {"r²SCAN": 1.43}, "in_r²SCAN": {"start's_distance_from_the_void_Å": 1.0, "at_the_start": {"neighbours": {"C": {"count": 3, "shortest_Å": 2.06, "mean_Å": 2.2}, "Ta": {"count": 8, "shortest_Å": 2.73, "mean_Å": 3.02}}, "charge_e": -0.43, "volume_Å³": 20.1, "moment_μB": 0.0, "atoms_near": "C -1.81 0.12 -0.97; C 0.28 -0.84 2.08; C 2.10 0.06 -0.89; Ta -0.71 -0.58 -2.57; Ta 2.09 -1.54 0.92; Ta -2.63 0.83 0.78; Ta -1.10 -2.33 1.44; Ta 2.42 1.66 0.42; Ta 1.41 1.41 -2.46; Ta -1.69 2.19 -1.92; C 1.22 2.54 1.86; Ta 1.45 0.71 2.99; C -1.85 2.92 0.08; C -2.69 -0.92 2.03; C 1.45 3.06 -1.01; Ta 2.33 -1.67 -2.12"}, "host_atoms_displaced_over_1_Å_at_the_start": {"C": 4, "Ta": 3}, "rise_in_the_cell's_pressure_on_insertion_GPa": 1.06, "estimated_change_at_a_relaxed_volume_eV": {"solution_energy": -0.09, "barrier": 0.01}, "at_the_top": {"neighbours": {"C": {"count": 5, "shortest_Å": 2.18, "mean_Å": 2.33}, "Ta": {"count": 6, "shortest_Å": 2.66, "mean_Å": 2.96}}, "charge_e": -0.17, "volume_Å³": 18.1, "moment_μB": 0.0, "atoms_near": "C 1.32 0.56 1.65; C -2.02 1.01 -0.10; C 1.63 1.15 -1.15; C -1.47 -1.71 -0.95; C -1.31 1.98 0.63; Ta -1.52 0.28 -2.16; Ta 2.68 -0.32 0.29; Ta -2.51 -1.13 0.72; Ta 1.56 -0.52 -2.59; Ta -0.34 0.89 3.07; C 2.42 -1.85 -1.06; Ta 1.88 2.59 0.51; C -2.20 -0.08 2.55; C 0.44 -2.79 2.00; Ta 1.61 -1.25 2.86"}, "moving_most_across_the_top": "the guest", "at_the_end": {"neighbours": {"C": {"count": 3, "shortest_Å": 2.05, "mean_Å": 2.1}, "Ta": {"count": 8, "shortest_Å": 2.69, "mean_Å": 2.99}}, "charge_e": -0.43, "volume_Å³": 18.4, "moment_μB": 0.0}, "jump_Å": 3.52, "neighbours_left_behind": 9, "other_atoms_that_moved_over_1_Å": ["Ta 1.2", "C 1.1", "C 1.0"], "band": [[0.0, 0.0], [0.6, 0.52], [1.3, 1.41], [1.9], [2.6, 1.21], [2.9, 1.37], [3.2, 1.52], [3.4, 1.46], [3.4, 1.4], [3.5, 1.3], [3.5, 0.96]], "other_bands'_tops_eV": ["1.53", "2.57 (unfinished)", "5.57 (unfinished)"], "moved_with_spin": false, "rise_in_the_cell's_pressure_from_start_to_top_GPa": -0.06}, "notes_on_the_results": {"doubts": ["The host settled by 1.4 eV around this guest, so its cell is no longer quite the one that other guests met."]}}, {"cell": 2, "solution_energy_eV": {"r²SCAN": 0.26, "PBEsol": -0.24, "RPBE": 0.25}, "barrier_eV": {"RPBE": 1.17}, "top_over_the_element_eV": {"r²SCAN": 1.49, "PBEsol": 1.29, "RPBE": 1.42}, "end_over_start_eV": {"r²SCAN": -0.75, "PBEsol": -0.67, "RPBE": -0.72}, "log10_of_the_hop's_rate_per_s": {"100 °C": {"r²SCAN": -3.8, "PBEsol": -7.8, "RPBE": -2.9, "spread": 4.9}, "400 °C": {"r²SCAN": 3.9, "PBEsol": 1.7, "RPBE": 4.4, "spread": 2.7}}, "in_r²SCAN": {"start's_distance_from_the_void_Å": 0.8, "at_the_start": {"neighbours": {"C": {"count": 4, "shortest_Å": 2.12, "mean_Å": 2.26}, "Ta": {"count": 9, "shortest_Å": 2.64, "mean_Å": 2.85}}, "charge_e": -0.45, "volume_Å³": 16.3, "moment_μB": 0.0}, "host_atoms_displaced_over_1_Å_at_the_start": {}, "rise_in_the_cell's_pressure_on_insertion_GPa": 1.11, "estimated_change_at_a_relaxed_volume_eV": {"solution_energy": -0.02, "barrier": -0.1}, "at_the_top": {"neighbours": {"C": {"count": 3, "shortest_Å": 2.31, "mean_Å": 2.48}, "Ta": {"count": 9, "shortest_Å": 2.64, "mean_Å": 2.96}}, "charge_e": -0.79, "volume_Å³": 20.0, "moment_μB": 0.0}, "moving_most_across_the_top": "C, 2.6 Å from the guest", "at_the_end": {"neighbours": {"C": {"count": 3, "shortest_Å": 2.1, "mean_Å": 2.14}, "Ta": {"count": 9, "shortest_Å": 2.7, "mean_Å": 2.89}}, "charge_e": -0.61, "volume_Å³": 17.4, "moment_μB": 0.0}, "jump_Å": 3.68, "neighbours_left_behind": 9, "other_atoms_that_moved_over_1_Å": [], "band": [[0.0, 0.0], [0.2, 0.39], [0.7, 1.19], [0.6, 0.94], [1.0, 0.3], [2.3, -0.01], [3.0, 0.01], [3.5, 0.08], [3.5, -0.01], [3.5, 0.31], [3.7, -0.92]], "other_bands'_tops_eV": ["1.88", "2.03", "2.04", "2.85 (unfinished)", "2.86 (unfinished)", "3.22 (unfinished)"], "moved_with_spin": false, "rise_in_the_cell's_pressure_from_start_to_top_GPa": 1.5}}, {"cell": 2, "doubts": ["Some of these results are doubtful; see the notes after them."], "solution_energy_eV": {"r²SCAN": -0.47, "PBEsol": -0.88, "RPBE": -0.46}, "barrier_eV": {"r²SCAN": 1.17, "PBEsol": 1.27, "RPBE": 1.09}, "top_over_the_element_eV": {"r²SCAN": 0.71, "PBEsol": 0.39, "RPBE": 0.63}, "end_over_start_eV": {"r²SCAN": 1.02, "PBEsol": 1.03, "RPBE": 0.9}, "log10_of_the_hop's_rate_per_s": {"100 °C": {"r²SCAN": -3.0, "PBEsol": -4.3, "RPBE": -1.8, "spread": 2.5}, "400 °C": {"r²SCAN": 4.4, "PBEsol": 3.6, "RPBE": 5.0, "spread": 1.4}}, "in_r²SCAN": {"start's_distance_from_the_void_Å": 2.7, "at_the_start": {"neighbours": {"C": {"count": 3, "shortest_Å": 2.11, "mean_Å": 2.14}, "Ta": {"count": 9, "shortest_Å": 2.69, "mean_Å": 2.9}}, "charge_e": -0.64, "volume_Å³": 17.6, "moment_μB": 0.0}, "host_atoms_displaced_over_1_Å_at_the_start": {}, "rise_in_the_cell's_pressure_on_insertion_GPa": 1.7, "estimated_change_at_a_relaxed_volume_eV": {"solution_energy": -0.05, "barrier": -0.07}, "at_the_top": {"neighbours": {"C": {"count": 3, "shortest_Å": 2.09, "mean_Å": 2.25}, "Ta": {"count": 9, "shortest_Å": 2.74, "mean_Å": 2.93}}, "charge_e": -0.72, "volume_Å³": 19.5, "moment_μB": 0.0, "atoms_near": "C -0.75 1.00 -1.68; C 0.82 1.87 0.97; C -2.21 -0.43 0.88; Ta -1.01 -1.70 1.89; C 2.62 -0.93 0.10; Ta 1.81 -0.70 2.08; Ta -0.50 1.32 2.51; Ta -0.74 2.74 -0.48; Ta 2.51 1.42 -0.18; Ta -0.95 -0.86 -2.61; Ta 1.34 -2.55 -0.43; Ta -2.82 0.71 -0.63; C -2.09 2.26 1.25; C 0.79 -2.12 -2.45; C 0.92 -2.67 1.81; Ta 1.09 1.27 -2.96"}, "moving_most_across_the_top": "C, 2.4 Å from the guest", "at_the_end": {"neighbours": {"C": {"count": 1, "shortest_Å": 2.18, "mean_Å": 2.18}, "Ta": {"count": 9, "shortest_Å": 2.66, "mean_Å": 2.98}}, "charge_e": -0.87, "volume_Å³": 21.2, "moment_μB": 0.0}, "jump_Å": 2.97, "neighbours_left_behind": 8, "other_atoms_that_moved_over_1_Å": ["C 2.1", "C 1.9", "C 1.2"], "band": [[0.0, 0.0], [0.1, 0.03], [0.2, 0.74], [0.2], [0.2, 0.95], [0.2, 1.19], [0.3, 0.93], [1.1, 0.9], [1.4, 0.83], [2.3, 1.26], [3.0, 1.17]], "band's_warnings": ["neb_end_point"], "other_bands'_tops_eV": ["2.46", "2.46", "2.98 (unfinished)", "2.98 (unfinished)", "4.51 (unfinished)"], "moved_with_spin": false, "rise_in_the_cell's_pressure_from_start_to_top_GPa": 0.96}, "notes_on_the_results": {"doubts": ["The motion across the top is chiefly that of other atoms, so the barrier of the hopping atom's own step may differ."]}}, {"cell": 3, "barrier_eV": {"PBEsol": 1.32, "RPBE": 1.17}, "end_over_start_eV": {"PBEsol": 1.27, "RPBE": 1.11}, "log10_of_the_hop's_rate_per_s": {"100 °C": {"r²SCAN": -3.8, "PBEsol": -4.9, "RPBE": -2.9, "spread": 2.0}, "400 °C": {"r²SCAN": 3.9, "PBEsol": 3.3, "RPBE": 4.4, "spread": 1.1}}, "in_r²SCAN": {"start's_distance_from_the_void_Å": 0.5, "at_the_start": {"neighbours": {"C": {"count": 4, "shortest_Å": 2.15, "mean_Å": 2.22}, "Ta": {"count": 9, "shortest_Å": 2.78, "mean_Å": 3.05}}, "charge_e": -0.32, "volume_Å³": 18.2, "moment_μB": 0.0}, "host_atoms_displaced_over_1_Å_at_the_start": {"C": 2}, "rise_in_the_cell's_pressure_on_insertion_GPa": 1.25, "estimated_change_at_a_relaxed_volume_eV": {"solution_energy": -0.03, "barrier": -0.01}, "at_the_top": {"neighbours": {"C": {"count": 2, "shortest_Å": 2.09, "mean_Å": 2.2}, "Ta": {"count": 6, "shortest_Å": 2.61, "mean_Å": 2.88}}, "charge_e": -0.67, "volume_Å³": 21.2, "moment_μB": 0.0}, "moving_most_across_the_top": "C, 2.6 Å from the guest", "at_the_end": {"neighbours": {"C": {"count": 2, "shortest_Å": 2.13, "mean_Å": 2.2}, "Ta": {"count": 6, "shortest_Å": 2.61, "mean_Å": 2.84}}, "charge_e": -0.85, "volume_Å³": 22.0, "moment_μB": 0.0}, "jump_Å": 1.89, "neighbours_left_behind": 8, "other_atoms_that_moved_over_1_Å": ["C 1.4"], "band": [[0.0, 0.0], [0.0, 0.04], [0.2, 0.13], [0.6, 0.4], [1.0, 0.6], [1.4, 0.62], [1.6, 0.6], [1.6, 0.86], [1.6, 1.06], [1.7, 1.14], [1.9, 1.03]], "other_bands'_tops_eV": ["1.62 (unfinished)", "1.63 (unfinished)", "1.71 (unfinished)", "1.72 (unfinished)", "1.74 (unfinished)"], "moved_with_spin": false, "rise_in_the_cell's_pressure_from_start_to_top_GPa": 0.11}}, {"cell": 3, "solution_energy_eV": {"r²SCAN": -0.24, "PBEsol": -0.51, "RPBE": -0.15}, "barrier_eV": {"r²SCAN": 2.5, "PBEsol": 2.53, "RPBE": 2.31}, "top_over_the_element_eV": {"r²SCAN": 2.26, "PBEsol": 2.02, "RPBE": 2.16}, "end_over_start_eV": {"r²SCAN": 2.31, "PBEsol": 2.33, "RPBE": 2.17}, "log10_of_the_hop's_rate_per_s": {"100 °C": {"r²SCAN": -20.9, "PBEsol": -21.3, "RPBE": -18.3, "spread": 3.0}, "400 °C": {"r²SCAN": -5.6, "PBEsol": -5.8, "RPBE": -4.1, "spread": 1.7}}, "in_r²SCAN": {"start's_distance_from_the_void_Å": 0.6, "at_the_start": {"neighbours": {"C": {"count": 4, "shortest_Å": 2.13, "mean_Å": 2.25}, "Ta": {"count": 8, "shortest_Å": 2.64, "mean_Å": 2.95}}, "charge_e": -0.58, "volume_Å³": 17.7, "moment_μB": 0.0}, "host_atoms_displaced_over_1_Å_at_the_start": {}, "rise_in_the_cell's_pressure_on_insertion_GPa": 1.32, "estimated_change_at_a_relaxed_volume_eV": {"solution_energy": -0.04, "barrier": -0.18}, "at_the_top": {"neighbours": {"C": {"count": 5, "shortest_Å": 2.04, "mean_Å": 2.19}, "Ta": {"count": 6, "shortest_Å": 2.55, "mean_Å": 2.84}}, "charge_e": -0.4, "volume_Å³": 17.6, "moment_μB": 0.0, "atoms_near": "C -1.80 0.96 -0.02; C 1.95 0.21 0.73; C -1.62 0.41 1.27; C 1.84 1.09 -0.41; Ta 0.90 -1.56 1.81; C 0.47 -1.27 -2.19; Ta -1.54 0.96 -2.09; Ta -0.33 -2.71 -0.59; Ta 2.49 -1.00 -1.09; Ta 0.52 2.82 -0.86; C -0.07 -0.16 -2.99; Ta -2.95 -0.85 -0.02; C -2.24 -2.15 -1.51"}, "moving_most_across_the_top": "the guest", "at_the_end": {"neighbours": {"C": {"count": 5, "shortest_Å": 2.08, "mean_Å": 2.18}, "Ta": {"count": 6, "shortest_Å": 2.56, "mean_Å": 2.79}}, "charge_e": -0.42, "volume_Å³": 16.6, "moment_μB": 0.0}, "jump_Å": 2.6, "neighbours_left_behind": 7, "other_atoms_that_moved_over_1_Å": [], "band": [[0.0, 0.0], [0.2, 0.64], [0.2, 1.43], [1.0, 2.31], [1.7, 2.33], [2.3, 2.42], [2.6, 2.32]], "band's_warnings": ["neb_end_point"], "other_bands'_tops_eV": ["2.42", "2.73 (unfinished)", "3.45 (unfinished)", "3.63 (unfinished)", "3.80 (unfinished)", "4.09 (unfinished)"], "moved_with_spin": false, "rise_in_the_cell's_pressure_from_start_to_top_GPa": 2.02}}], "run_times": ["a search for paths on the learned potential PET-MAD-S 1.6 (113 atoms): 7,067 s on 16 vCPUs (AMD EPYC).", "r²SCAN relaxations and elastic bands in our DFT code, for a guest in a void, 16 runs (113 atoms): 44 to 124 s each on one H100.", "searches for saddles and their ends with a learned potential, and not DFT, 6 runs (113 atoms): 68 to 151 s each on one shared H100.", "searches for lower electronic states, and single points in r²SCAN, PBEsol and RPBE, in our DFT code, 8 runs (112 to 113 atoms): 41 to 130 s each on one H100.", "a search for paths on the learned potential PET-MAD-S 1.6, 2 runs (113 atoms): 2,120 to 4,185 s each on 4 vCPUs (AMD EPYC).", "r²SCAN relaxation of an element's crystal in our DFT code (1 atoms): 10 s on 8 vCPUs (AMD EPYC).", "PBEsol relaxation of an element's crystal in our DFT code (1 atoms): 7 s on 8 vCPUs (AMD EPYC).", "RPBE relaxation of an element's crystal in our DFT code (1 atoms): 7 s on 8 vCPUs (AMD EPYC).", "searches for lower electronic states, and single points in r²SCAN, PBEsol and RPBE, in our DFT code, 3 runs (112 atoms): 1,228 to 1,311 s each on 16 vCPUs (AMD EPYC)."]}